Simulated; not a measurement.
{"material": "amorphous Si₀.₇Y₀.₃O₁.₃₅N₀.₃₄ on GaN", "family": "amorphous insulators on GaN and silicon carbide", "design": {"channel": "GaN", "host": "Si", "guest": "Y", "share": 0.3, "nitrogen": 0.2}, "what": "one periodic stack of amorphous Si₀.₇Y₀.₃O₁.₃₅N₀.₃₄ and GaN(0001), with two interfaces", "formula": "Ga120Y13H18N137O65Si31", "method": "Quenched from the melt with the learned potential PET-MAD, and partly relaxed in r²SCAN with the channel's inner planes held. The barriers use this stack's line-up, HSE06 edges for the channel, and dielectric-dependent PBE0 edges for the vibrating glass. The channel is two mirrored halves, whose backs are capped with hydrogen and face each other across a gap.", "check_against_measurements": {"summary": "Barriers for holes were compared with 18 photoemission values from three groups, mostly of simple oxides on GaN. A change of insulator within one group's values was 0.63 eV off, against 1.03 eV for predicting no change, but among the metal oxides alone it was hardly better than predicting no change. Barriers for electrons failed the same check (1.6 eV off, no better than no change), and oxynitrides, the interface's own dipole and the other properties are unchecked.", "properties": {"barrier for holes": {"bar": "missed, with an error in a change of 0.63 eV, where 0.5 was allowed and predicting no change gives 1.03", "least_change_taken_as_resolved": "0.65 eV"}}, "failed": {"barrier for electrons": "an error in a change of 1.63 eV, against a bar of 0.50 and 1.60 for predicting no change"}}, "known_limit": "Against 12 measured cases on GaN and SiC, ten of this method's conduction edges were within about 0.8 eV, as often high as low. MgO's was about 3 eV too low, and that of an oxide of Al and Ti 1.5 eV too high. So a change in the barrier for electrons between insulators was no better than predicting none.", "caveats": ["By our own rule, a cell is partly crystallised if its cations' strongest Bragg peak is over half a perfect crystal's. Glassy ones have 0.15 to 0.4 of it, and some lie between.", "The hybrid's gaps of these glasses can miss those of real films by about 2 eV either way. Silica's is 9.9 eV against a measured 8.9 (Afanas'ev and Stesmans, 2000), and MgO's barriers on GaN are 2.3 eV for holes and 0.1 for electrons, against a measured 1.2 and 2.8 (Supardan and colleagues, 2019)."], "against_photoemission": "This very pair wasn't compared. In the check's SiO₂ on GaN, the barrier for holes is within 0.1 eV of the median of 2 series of measurements (whose values span 1.2 eV). Nitrogen moves the valence edge, and this design may miss by another amount.", "quench_ps": 13.8, "partly_crystallised": false, "strongest_bragg_peak_of_the_cations": 0.184, "barriers_ev": {"electrons": 2.36, "holes": 0.709}, "r2scan_gap_at_one_k_point_ev": 1.288, "largest_force_left_ev_angstrom": 0.043, "structure_from_learned_potential": {"lattice_angstrom": [[9.567, 5.524, 0.0], [-9.567, 5.524, 0.0], [0.0, 0.0, 47.011]], "sites_fractional": [["Ga", 0.9935, 0.5049, 0.5959], ["Ga", 0.1743, 0.8418, 0.5981], ["Ga", 0.0042, 0.0016, 0.6006], ["Ga", 0.1529, 0.3354, 0.5978], ["Ga", 0.3321, 0.6704, 0.5956], ["Ga", 0.3354, 0.1793, 0.5999], ["Ga", 0.4968, 0.5039, 0.5959], ["Ga", 0.6693, 0.8419, 0.5978], ["Ga", 0.5024, 0.0071, 0.5939], ["Ga", 0.6648, 0.3411, 0.5976], ["Ga", 0.8342, 0.6708, 0.5919], ["Ga", 0.8325, 0.1708, 0.5956], ["N", 0.1649, 0.6716, 0.5836], ["N", 0.3354, 0.0107, 0.5838], ["N", 0.1637, 0.1724, 0.5857], ["N", 0.3253, 0.4995, 0.5842], ["N", 0.5024, 0.8375, 0.5826], ["N", 0.4981, 0.3386, 0.5824], ["N", 0.6639, 0.6738, 0.5836], ["N", 0.8382, 0.0032, 0.584], ["N", 0.6665, 0.1743, 0.5828], ["N", 0.8288, 0.5021, 0.5807], ["N", 0.0072, 0.84, 0.5834], ["N", 0.9958, 0.3381, 0.5821], ["Ga", 0.1658, 0.6675, 0.5418], ["Ga", 0.3331, 0.0019, 0.5419], ["Ga", 0.1663, 0.1672, 0.543], ["Ga", 0.3316, 0.4991, 0.5418], ["Ga", 0.501, 0.8337, 0.5412], ["Ga", 0.4998, 0.3332, 0.5417], ["Ga", 0.6654, 0.6676, 0.5414], ["Ga", 0.8348, 0.0001, 0.5422], ["Ga", 0.6671, 0.1686, 0.5413], ["Ga", 0.8323, 0.4989, 0.5405], ["Ga", 0.0025, 0.8357, 0.5417], ["Ga", 1.0, 0.334, 0.5411], ["N", 0.0, 0.5, 0.528], ["N", 0.1667, 0.8333, 0.528], ["N", 0.0, 0.0, 0.528], ["N", 0.1667, 0.3333, 0.528], ["N", 0.3333, 0.6667, 0.528], ["N", 0.3333, 0.1667, 0.528], ["N", 0.5, 0.5, 0.528], ["N", 0.6667, 0.8333, 0.528], ["N", 0.5, 0.0, 0.528], ["N", 0.6667, 0.3333, 0.528], ["N", 0.8333, 0.6667, 0.528], ["N", 0.8333, 0.1667, 0.528], ["Ga", 0.0, 0.5, 0.4863], ["Ga", 0.1667, 0.8333, 0.4863], ["Ga", 0.0, 0.0, 0.4863], ["Ga", 0.1667, 0.3333, 0.4863], ["Ga", 0.3333, 0.6667, 0.4863], ["Ga", 0.3333, 0.1667, 0.4863], ["Ga", 0.5, 0.5, 0.4863], ["Ga", 0.6667, 0.8333, 0.4863], ["Ga", 0.5, 0.0, 0.4863], ["Ga", 0.6667, 0.3333, 0.4863], ["Ga", 0.8333, 0.6667, 0.4863], ["Ga", 0.8333, 0.1667, 0.4863], ["N", 0.1667, 0.6667, 0.4727], ["N", 0.3333, 1.0, 0.4727], ["N", 0.1667, 0.1667, 0.4727], ["N", 0.3333, 0.5, 0.4727], ["N", 0.5, 0.8333, 0.4727], ["N", 0.5, 0.3333, 0.4727], ["N", 0.6667, 0.6667, 0.4727], ["N", 0.8333, 1.0, 0.4727], ["N", 0.6667, 0.1667, 0.4727], ["N", 0.8333, 0.5, 0.4727], ["N", 0.0, 0.8333, 0.4727], ["N", 1.0, 0.3333, 0.4727], ["Ga", 0.1667, 0.6667, 0.4311], ["Ga", 0.3333, 1.0, 0.4311], ["Ga", 0.1667, 0.1667, 0.4311], ["Ga", 0.3333, 0.5, 0.4311], ["Ga", 0.5, 0.8333, 0.4311], ["Ga", 0.5, 0.3333, 0.4311], ["Ga", 0.6667, 0.6667, 0.4311], ["Ga", 0.8333, 1.0, 0.4311], ["Ga", 0.6667, 0.1667, 0.4311], ["Ga", 0.8333, 0.5, 0.4311], ["Ga", 0.0, 0.8333, 0.4311], ["Ga", 1.0, 0.3333, 0.4311], ["N", 0.0, 0.5, 0.4175], ["N", 0.1667, 0.8333, 0.4175], ["N", 0.0, 0.0, 0.4175], ["N", 0.1667, 0.3333, 0.4175], ["N", 0.3333, 0.6667, 0.4175], ["N", 0.3333, 0.1667, 0.4175], ["N", 0.5, 0.5, 0.4175], ["N", 0.6667, 0.8333, 0.4175], ["N", 0.5, 0.0, 0.4175], ["N", 0.6667, 0.3333, 0.4175], ["N", 0.8333, 0.6667, 0.4175], ["N", 0.8333, 0.1667, 0.4175], ["Ga", 0.0, 0.5, 0.3758], ["Ga", 0.1667, 0.8333, 0.3758], ["Ga", 0.0, 0.0, 0.3758], ["Ga", 0.1667, 0.3333, 0.3758], ["Ga", 0.3333, 0.6667, 0.3758], ["Ga", 0.3333, 0.1667, 0.3758], ["Ga", 0.5, 0.5, 0.3758], ["Ga", 0.6667, 0.8333, 0.3758], ["Ga", 0.5, 0.0, 0.3758], ["Ga", 0.6667, 0.3333, 0.3758], ["Ga", 0.8333, 0.6667, 0.3758], ["Ga", 0.8333, 0.1667, 0.3758], ["N", 0.1667, 0.6667, 0.3622], ["N", 0.3333, 1.0, 0.3622], ["N", 0.1667, 0.1667, 0.3622], ["N", 0.3333, 0.5, 0.3622], ["N", 0.5, 0.8333, 0.3622], ["N", 0.5, 0.3333, 0.3622], ["N", 0.6667, 0.6667, 0.3622], ["N", 0.8333, 1.0, 0.3622], ["N", 0.6667, 0.1667, 0.3622], ["N", 0.8333, 0.5, 0.3622], ["N", 0.0, 0.8333, 0.3622], ["N", 1.0, 0.3333, 0.3622], ["H", 0.3333, 1.0, 0.3405], ["H", 0.1667, 0.1667, 0.3405], ["H", 0.3333, 0.5, 0.3405], ["H", 0.5, 0.8333, 0.3405], ["H", 0.6667, 0.6667, 0.3405], ["H", 0.6667, 0.1667, 0.3405], ["H", 0.8333, 0.5, 0.3405], ["H", 0.0, 0.8333, 0.3405], ["H", 1.0, 0.3333, 0.3405], ["Ga", 0.0058, 0.5151, 0.9979], ["Ga", 0.1527, 0.8164, 0.999], ["Ga", 0.0003, 0.0106, 0.0002], ["Ga", 0.1724, 0.3403, 0.9982], ["Ga", 0.34, 0.6686, 0.0004], ["Ga", 0.3326, 0.1599, 0.0027], ["Ga", 0.5087, 0.4913, 0.997], ["Ga", 0.6704, 0.8298, 0.0008], ["Ga", 0.5019, 0.9952, 0.0019], ["Ga", 0.6688, 0.3293, 0.0038], ["Ga", 0.8527, 0.669, 0.9985], ["Ga", 0.8338, 0.1712, 0.0011], ["N", 0.173, 0.6645, 0.0147], ["N", 0.3264, 0.9859, 0.0129], ["N", 0.1702, 0.1728, 0.0133], ["N", 0.3452, 0.502, 0.0117], ["N", 0.5058, 0.8298, 0.015], ["N", 0.5016, 0.3283, 0.0152], ["N", 0.6758, 0.6607, 0.0113], ["N", 0.8316, 0.0031, 0.0139], ["N", 0.6667, 0.1631, 0.0151], ["N", 0.8338, 0.4963, 0.0142], ["N", 0.0025, 0.8449, 0.0137], ["N", 0.0031, 0.3407, 0.0119], ["Ga", 0.1675, 0.6663, 0.0555], ["Ga", 0.3316, 0.9968, 0.055], ["Ga", 0.1668, 0.1679, 0.0551], ["Ga", 0.3356, 0.5004, 0.0541], ["Ga", 0.5006, 0.8322, 0.0558], ["Ga", 0.5002, 0.3338, 0.056], ["Ga", 0.6678, 0.6647, 0.054], ["Ga", 0.8328, 0.0001, 0.0554], ["Ga", 0.6669, 0.1658, 0.0562], ["Ga", 0.8342, 0.5002, 0.0556], ["Ga", 0.0004, 0.8353, 0.0551], ["Ga", 0.0012, 0.3356, 0.0543], ["N", 0.0, 0.5, 0.0689], ["N", 0.1667, 0.8333, 0.0689], ["N", 0.0, 0.0, 0.0689], ["N", 0.1667, 0.3333, 0.0689], ["N", 0.3333, 0.6667, 0.0689], ["N", 0.3333, 0.1667, 0.0689], ["N", 0.5, 0.5, 0.0689], ["N", 0.6667, 0.8333, 0.0689], ["N", 0.5, 0.0, 0.0689], ["N", 0.6667, 0.3333, 0.0689], ["N", 0.8333, 0.6667, 0.0689], ["N", 0.8333, 0.1667, 0.0689], ["Ga", 0.0, 0.5, 0.1105], ["Ga", 0.1667, 0.8333, 0.1105], ["Ga", 0.0, 0.0, 0.1105], ["Ga", 0.1667, 0.3333, 0.1105], ["Ga", 0.3333, 0.6667, 0.1105], ["Ga", 0.3333, 0.1667, 0.1105], ["Ga", 0.5, 0.5, 0.1105], ["Ga", 0.6667, 0.8333, 0.1105], ["Ga", 0.5, 0.0, 0.1105], ["Ga", 0.6667, 0.3333, 0.1105], ["Ga", 0.8333, 0.6667, 0.1105], ["Ga", 0.8333, 0.1667, 0.1105], ["N", 0.1667, 0.6667, 0.1241], ["N", 0.3333, 1.0, 0.1241], ["N", 0.1667, 0.1667, 0.1241], ["N", 0.3333, 0.5, 0.1241], ["N", 0.5, 0.8333, 0.1241], ["N", 0.5, 0.3333, 0.1241], ["N", 0.6667, 0.6667, 0.1241], ["N", 0.8333, 1.0, 0.1241], ["N", 0.6667, 0.1667, 0.1241], ["N", 0.8333, 0.5, 0.1241], ["N", 0.0, 0.8333, 0.1241], ["N", 1.0, 0.3333, 0.1241], ["Ga", 0.1667, 0.6667, 0.1657], ["Ga", 0.3333, 1.0, 0.1657], ["Ga", 0.1667, 0.1667, 0.1657], ["Ga", 0.3333, 0.5, 0.1657], ["Ga", 0.5, 0.8333, 0.1657], ["Ga", 0.5, 0.3333, 0.1657], ["Ga", 0.6667, 0.6667, 0.1657], ["Ga", 0.8333, 1.0, 0.1657], ["Ga", 0.6667, 0.1667, 0.1657], ["Ga", 0.8333, 0.5, 0.1657], ["Ga", 0.0, 0.8333, 0.1657], ["Ga", 1.0, 0.3333, 0.1657], ["N", 0.0, 0.5, 0.1794], ["N", 0.1667, 0.8333, 0.1794], ["N", 0.0, 0.0, 0.1794], ["N", 0.1667, 0.3333, 0.1794], ["N", 0.3333, 0.6667, 0.1794], ["N", 0.3333, 0.1667, 0.1794], ["N", 0.5, 0.5, 0.1794], ["N", 0.6667, 0.8333, 0.1794], ["N", 0.5, 0.0, 0.1794], ["N", 0.6667, 0.3333, 0.1794], ["N", 0.8333, 0.6667, 0.1794], ["N", 0.8333, 0.1667, 0.1794], ["Ga", 0.0, 0.5, 0.221], ["Ga", 0.1667, 0.8333, 0.221], ["Ga", 0.0, 0.0, 0.221], ["Ga", 0.1667, 0.3333, 0.221], ["Ga", 0.3333, 0.6667, 0.221], ["Ga", 0.3333, 0.1667, 0.221], ["Ga", 0.5, 0.5, 0.221], ["Ga", 0.6667, 0.8333, 0.221], ["Ga", 0.5, 0.0, 0.221], ["Ga", 0.6667, 0.3333, 0.221], ["Ga", 0.8333, 0.6667, 0.221], ["Ga", 0.8333, 0.1667, 0.221], ["N", 0.1667, 0.6667, 0.2346], ["N", 0.3333, 1.0, 0.2346], ["N", 0.1667, 0.1667, 0.2346], ["N", 0.3333, 0.5, 0.2346], ["N", 0.5, 0.8333, 0.2346], ["N", 0.5, 0.3333, 0.2346], ["N", 0.6667, 0.6667, 0.2346], ["N", 0.8333, 1.0, 0.2346], ["N", 0.6667, 0.1667, 0.2346], ["N", 0.8333, 0.5, 0.2346], ["N", 0.0, 0.8333, 0.2346], ["N", 1.0, 0.3333, 0.2346], ["H", 0.3333, 1.0, 0.2563], ["H", 0.1667, 0.1667, 0.2563], ["H", 0.3333, 0.5, 0.2563], ["H", 0.5, 0.8333, 0.2563], ["H", 0.6667, 0.6667, 0.2563], ["H", 0.6667, 0.1667, 0.2563], ["H", 0.8333, 0.5, 0.2563], ["H", 0.0, 0.8333, 0.2563], ["H", 1.0, 0.3333, 0.2563], ["Si", 0.507, 0.3644, 0.6491], ["O", 0.6884, 0.7237, 0.9086], ["Si", 0.6109, 0.2136, 0.8958], ["O", 0.1344, 0.4555, 0.8342], ["Si", 0.655, 0.7571, 0.7279], ["N", 0.2334, 0.2986, 0.8041], ["O", 0.2815, 0.5559, 0.6934], ["Si", 0.7988, 0.1789, 0.701], ["O", 0.1849, 0.3734, 0.9601], ["O", 0.8862, 0.9125, 0.8084], ["O", 0.6621, 0.8732, 0.7496], ["O", 0.2338, 0.5405, 0.785], ["Y", 0.9943, 0.1286, 0.7869], ["Si", 0.1241, 0.4046, 0.9318], ["Y", 0.4377, 0.323, 0.727], ["Y", 0.1853, 0.5133, 0.7383], ["Si", 0.5273, 0.5654, 0.8333], ["O", 0.1162, 0.8136, 0.8522], ["Si", 0.3255, 0.4509, 0.7836], ["O", 0.5329, 0.8335, 0.9208], ["O", 0.3457, 0.695, 0.6343], ["O", 0.1296, 0.6864, 0.8101], ["Y", 0.9147, 0.7114, 0.8165], ["O", 0.2458, 0.8744, 0.6373], ["O", 0.6698, 0.3001, 0.9621], ["O", 0.9618, 0.8767, 0.88], ["O", 0.698, 0.8849, 0.6392], ["Y", 0.8029, 0.6288, 0.8926], ["O", 0.9883, 0.0608, 0.9629], ["N", 0.3548, 0.2158, 0.6396], ["O", 0.8396, 0.1972, 0.9595], ["O", 0.5052, 0.0474, 0.8866], ["Si", 0.8926, 0.4924, 0.7032], ["O", 0.4617, 0.5579, 0.8024], ["Si", 0.1571, 0.3174, 0.8341], ["O", 0.4814, 0.4931, 0.6353], ["N", 0.0008, 0.4566, 0.942], ["O", 0.6199, 0.8652, 0.8036], ["Si", 0.7907, 0.5989, 0.7504], ["O", 0.5442, 0.7222, 0.7028], ["Si", 0.366, 0.8373, 0.6484], ["N", 0.004, 0.6745, 0.9714], ["O", 0.7931, 0.11, 0.7811], ["Si", 0.9164, 0.1203, 0.9425], ["O", 0.9334, 0.7542, 0.7458], ["O", 0.338, 0.9008, 0.9282], ["N", 0.8844, 0.3397, 0.6851], ["O", 0.6823, 0.8104, 0.9625], ["O", 0.7533, 0.2455, 0.9117], ["O", 0.0954, 0.3455, 0.6401], ["Y", 0.4748, 0.0003, 0.7237], ["Si", 0.9618, 0.8786, 0.724], ["O", 0.5217, 0.9794, 0.6347], ["Si", 0.8158, 0.3413, 0.9406], ["O", 0.8071, 0.9941, 0.9209], ["O", 0.9093, 0.12, 0.7024], ["N", 0.8182, 0.5564, 0.8482], ["Si", 0.6451, 0.9635, 0.7762], ["Si", 0.3773, 0.0361, 0.909], ["N", 0.731, 0.939, 0.8557], ["O", 0.8061, 0.8355, 0.7107], ["N", 0.4508, 0.5955, 0.8618], ["O", 0.6712, 0.0497, 0.6822], ["Si", 0.0522, 0.1737, 0.7208], ["Si", 0.5089, 0.2859, 0.9509], ["Y", 0.9282, 0.0555, 0.8765], ["O", 0.234, 0.9992, 0.8931], ["O", 0.3688, 0.1039, 0.7084], ["Si", 0.1064, 0.5257, 0.8057], ["O", 0.3726, 0.1604, 0.9654], ["Si", 0.3907, 0.7189, 0.7016], ["N", 0.8177, 0.1722, 0.6358], ["Si", 0.3116, 0.4823, 0.88], ["Si", 0.6834, 0.0226, 0.6484], ["O", 0.1852, 0.2275, 0.6995], ["Si", 0.0928, 0.8497, 0.8854], ["Y", 0.8592, 0.8069, 0.6636], ["O", 0.6497, 0.2876, 0.8161], ["O", 0.8144, 0.4967, 0.9298], ["Y", 0.742, 0.2947, 0.7724], ["N", 0.9445, 0.4765, 0.6345], ["N", 0.6599, 0.3807, 0.6375], ["O", 0.0437, 0.896, 0.6951], ["O", 0.3379, 0.7119, 0.9625], ["N", 0.8499, 0.5822, 0.6805], ["O", 0.0178, 0.2353, 0.9184], ["N", 0.4865, 0.2106, 0.9179], ["Si", 0.6793, 0.8302, 0.9294], ["O", 0.536, 0.4193, 0.835], ["O", 0.5135, 0.2587, 0.7645], ["Y", 0.4196, 0.2048, 0.8045], ["O", 0.8401, 0.66, 0.6307], ["O", 0.2801, 0.9785, 0.812], ["O", 0.777, 0.464, 0.732], ["O", 0.5326, 0.0094, 0.7695], ["O", 0.4829, 0.3931, 0.6824], ["O", 0.0075, 0.175, 0.8355], ["Y", 0.233, 0.0383, 0.67], ["Si", 0.8226, 0.5172, 0.6474], ["N", 0.3443, 0.4303, 0.7496], ["O", 0.2335, 0.3275, 0.8648], ["O", 0.6886, 0.6979, 0.8304], ["O", 0.0245, 0.9732, 0.639], ["O", 0.7119, 0.1803, 0.7283], ["N", 0.3899, 0.8479, 0.683], ["O", 0.049, 0.2702, 0.7459], ["O", 0.5311, 0.4374, 0.9595], ["O", 0.0255, 0.0308, 0.7404], ["O", 0.9631, 0.4248, 0.7899], ["Si", 0.4356, 0.8537, 0.9458], ["O", 0.5405, 0.9865, 0.9644], ["Si", 0.9383, 0.3343, 0.6497], ["Si", 0.6808, 0.4044, 0.8406], ["Si", 0.737, 0.8664, 0.8251], ["O", 0.6412, 0.3191, 0.8707], ["O", 0.7922, 0.5602, 0.783], ["Y", 0.2869, 0.4059, 0.6659], ["Y", 0.5138, 0.8338, 0.8713], ["Si", 0.9886, 0.6114, 0.9369], ["O", 0.0333, 0.5561, 0.721], ["Si", 0.2397, 0.8361, 0.8289], ["N", 0.2414, 0.5064, 0.9076], ["N", 0.0322, 0.7165, 0.9084], ["O", 0.3578, 0.7479, 0.7336], ["O", 0.3606, 0.822, 0.8433], ["O", 0.6586, 0.6216, 0.7415]]}, "structure_after_r2scan": {"lattice_angstrom": [[9.567, 5.524, 0.0], [-9.567, 5.524, 0.0], [0.0, 0.0, 47.011]], "sites_fractional": [["Ga", 0.9931, 0.502, 0.5962], ["Ga", 0.1739, 0.8391, 0.5982], ["Ga", 0.0044, 0.9997, 0.6003], ["Ga", 0.153, 0.3336, 0.5981], ["Ga", 0.3324, 0.6686, 0.5957], ["Ga", 0.335, 0.1761, 0.5998], ["Ga", 0.4959, 0.5012, 0.596], ["Ga", 0.6693, 0.8396, 0.5975], ["Ga", 0.5019, 0.0046, 0.5942], ["Ga", 0.664, 0.3393, 0.5976], ["Ga", 0.8344, 0.6685, 0.5922], ["Ga", 0.8327, 0.1689, 0.5955], ["N", 0.1648, 0.6694, 0.5837], ["N", 0.3353, 0.0076, 0.5837], ["N", 0.164, 0.1709, 0.5854], ["N", 0.3254, 0.4981, 0.5841], ["N", 0.5024, 0.836, 0.5825], ["N", 0.498, 0.3369, 0.5823], ["N", 0.6638, 0.6714, 0.5837], ["N", 0.8381, 0.0015, 0.5838], ["N", 0.6657, 0.1721, 0.5829], ["N", 0.8289, 0.5001, 0.5807], ["N", 0.0069, 0.8376, 0.5834], ["N", 0.9959, 0.3363, 0.5821], ["Ga", 0.1658, 0.6673, 0.5419], ["Ga", 0.3331, 0.0016, 0.542], ["Ga", 0.1663, 0.1672, 0.543], ["Ga", 0.3315, 0.4988, 0.542], ["Ga", 0.5009, 0.8335, 0.5412], ["Ga", 0.4997, 0.333, 0.5417], ["Ga", 0.6654, 0.6673, 0.5415], ["Ga", 0.8349, 1.0, 0.5422], ["Ga", 0.6668, 0.1684, 0.5414], ["Ga", 0.8324, 0.4987, 0.5406], ["Ga", 0.0025, 0.8354, 0.5418], ["Ga", 0.0, 0.3338, 0.5412], ["N", 0.0, 0.5, 0.528], ["N", 0.1667, 0.8333, 0.528], ["N", 0.0, 0.0, 0.528], ["N", 0.1667, 0.3333, 0.528], ["N", 0.3333, 0.6667, 0.528], ["N", 0.3333, 0.1667, 0.528], ["N", 0.5, 0.5, 0.528], ["N", 0.6667, 0.8333, 0.528], ["N", 0.5, 0.0, 0.528], ["N", 0.6667, 0.3333, 0.528], ["N", 0.8333, 0.6667, 0.528], ["N", 0.8333, 0.1667, 0.528], ["Ga", 0.0, 0.5, 0.4863], ["Ga", 0.1667, 0.8333, 0.4863], ["Ga", 0.0, 0.0, 0.4863], ["Ga", 0.1667, 0.3333, 0.4863], ["Ga", 0.3333, 0.6667, 0.4863], ["Ga", 0.3333, 0.1667, 0.4863], ["Ga", 0.5, 0.5, 0.4863], ["Ga", 0.6667, 0.8333, 0.4863], ["Ga", 0.5, 0.0, 0.4863], ["Ga", 0.6667, 0.3333, 0.4863], ["Ga", 0.8333, 0.6667, 0.4863], ["Ga", 0.8333, 0.1667, 0.4863], ["N", 0.1667, 0.6667, 0.4727], ["N", 0.3333, 1.0, 0.4727], ["N", 0.1667, 0.1667, 0.4727], ["N", 0.3333, 0.5, 0.4727], ["N", 0.5, 0.8333, 0.4727], ["N", 0.5, 0.3333, 0.4727], ["N", 0.6667, 0.6667, 0.4727], ["N", 0.8333, 1.0, 0.4727], ["N", 0.6667, 0.1667, 0.4727], ["N", 0.8333, 0.5, 0.4727], ["N", 0.0, 0.8333, 0.4727], ["N", 1.0, 0.3333, 0.4727], ["Ga", 0.1667, 0.6667, 0.4311], ["Ga", 0.3333, 1.0, 0.4311], ["Ga", 0.1667, 0.1667, 0.4311], ["Ga", 0.3333, 0.5, 0.4311], ["Ga", 0.5, 0.8333, 0.4311], ["Ga", 0.5, 0.3333, 0.4311], ["Ga", 0.6667, 0.6667, 0.4311], ["Ga", 0.8333, 1.0, 0.4311], ["Ga", 0.6667, 0.1667, 0.4311], ["Ga", 0.8333, 0.5, 0.4311], ["Ga", 0.0, 0.8333, 0.4311], ["Ga", 1.0, 0.3333, 0.4311], ["N", 0.0, 0.5, 0.4175], ["N", 0.1667, 0.8333, 0.4175], ["N", 0.0, 0.0, 0.4175], ["N", 0.1667, 0.3333, 0.4175], ["N", 0.3333, 0.6667, 0.4175], ["N", 0.3333, 0.1667, 0.4175], ["N", 0.5, 0.5, 0.4175], ["N", 0.6667, 0.8333, 0.4175], ["N", 0.5, 0.0, 0.4175], ["N", 0.6667, 0.3333, 0.4175], ["N", 0.8333, 0.6667, 0.4175], ["N", 0.8333, 0.1667, 0.4175], ["Ga", 0.0, 0.5, 0.3758], ["Ga", 0.1667, 0.8333, 0.3758], ["Ga", 0.0, 0.0, 0.3758], ["Ga", 0.1667, 0.3333, 0.3758], ["Ga", 0.3333, 0.6667, 0.3758], ["Ga", 0.3333, 0.1667, 0.3758], ["Ga", 0.5, 0.5, 0.3758], ["Ga", 0.6667, 0.8333, 0.3758], ["Ga", 0.5, 0.0, 0.3758], ["Ga", 0.6667, 0.3333, 0.3758], ["Ga", 0.8333, 0.6667, 0.3758], ["Ga", 0.8333, 0.1667, 0.3758], ["N", 0.1667, 0.6667, 0.3622], ["N", 0.3333, 1.0, 0.3622], ["N", 0.1667, 0.1667, 0.3622], ["N", 0.3333, 0.5, 0.3622], ["N", 0.5, 0.8333, 0.3622], ["N", 0.5, 0.3333, 0.3622], ["N", 0.6667, 0.6667, 0.3622], ["N", 0.8333, 1.0, 0.3622], ["N", 0.6667, 0.1667, 0.3622], ["N", 0.8333, 0.5, 0.3622], ["N", 0.0, 0.8333, 0.3622], ["N", 1.0, 0.3333, 0.3622], ["H", 0.3333, 1.0, 0.3405], ["H", 0.1667, 0.1667, 0.3405], ["H", 0.3333, 0.5, 0.3405], ["H", 0.5, 0.8333, 0.3405], ["H", 0.6667, 0.6667, 0.3405], ["H", 0.6667, 0.1667, 0.3405], ["H", 0.8333, 0.5, 0.3405], ["H", 0.0, 0.8333, 0.3405], ["H", 1.0, 0.3333, 0.3405], ["Ga", 0.0031, 0.5129, 0.9978], ["Ga", 0.1504, 0.8141, 0.9985], ["Ga", 0.9981, 0.0077, 0.0], ["Ga", 0.1698, 0.3384, 0.9983], ["Ga", 0.3376, 0.6673, 0.0006], ["Ga", 0.3305, 0.1577, 0.0026], ["Ga", 0.5065, 0.4894, 0.9969], ["Ga", 0.668, 0.8273, 0.0011], ["Ga", 0.5003, 0.9934, 0.0017], ["Ga", 0.6663, 0.3271, 0.0037], ["Ga", 0.8505, 0.6669, 0.9982], ["Ga", 0.8321, 0.1685, 0.0012], ["N", 0.1703, 0.6627, 0.0148], ["N", 0.3252, 0.9843, 0.0129], ["N", 0.1681, 0.1706, 0.0132], ["N", 0.3432, 0.5004, 0.0117], ["N", 0.5042, 0.8285, 0.0152], ["N", 0.4998, 0.3264, 0.0151], ["N", 0.6738, 0.6584, 0.0115], ["N", 0.8299, 0.0007, 0.0141], ["N", 0.6651, 0.1615, 0.0151], ["N", 0.8315, 0.4942, 0.0142], ["N", 0.0008, 0.8423, 0.0137], ["N", 0.0013, 0.339, 0.0121], ["Ga", 0.1671, 0.6661, 0.0555], ["Ga", 0.3314, 0.9965, 0.0548], ["Ga", 0.1664, 0.1676, 0.0549], ["Ga", 0.3354, 0.5002, 0.054], ["Ga", 0.5004, 0.8322, 0.0558], ["Ga", 0.5, 0.3336, 0.0559], ["Ga", 0.6676, 0.6642, 0.054], ["Ga", 0.8326, 0.9999, 0.0554], ["Ga", 0.6666, 0.1657, 0.0561], ["Ga", 0.8339, 0.5, 0.0555], ["Ga", 0.0002, 0.835, 0.055], ["Ga", 0.0009, 0.3355, 0.0543], ["N", 0.0, 0.5, 0.0689], ["N", 0.1667, 0.8333, 0.0689], ["N", 0.0, 0.0, 0.0689], ["N", 0.1667, 0.3333, 0.0689], ["N", 0.3333, 0.6667, 0.0689], ["N", 0.3333, 0.1667, 0.0689], ["N", 0.5, 0.5, 0.0689], ["N", 0.6667, 0.8333, 0.0689], ["N", 0.5, 0.0, 0.0689], ["N", 0.6667, 0.3333, 0.0689], ["N", 0.8333, 0.6667, 0.0689], ["N", 0.8333, 0.1667, 0.0689], ["Ga", 0.0, 0.5, 0.1105], ["Ga", 0.1667, 0.8333, 0.1105], ["Ga", 0.0, 0.0, 0.1105], ["Ga", 0.1667, 0.3333, 0.1105], ["Ga", 0.3333, 0.6667, 0.1105], ["Ga", 0.3333, 0.1667, 0.1105], ["Ga", 0.5, 0.5, 0.1105], ["Ga", 0.6667, 0.8333, 0.1105], ["Ga", 0.5, 0.0, 0.1105], ["Ga", 0.6667, 0.3333, 0.1105], ["Ga", 0.8333, 0.6667, 0.1105], ["Ga", 0.8333, 0.1667, 0.1105], ["N", 0.1667, 0.6667, 0.1241], ["N", 0.3333, 1.0, 0.1241], ["N", 0.1667, 0.1667, 0.1241], ["N", 0.3333, 0.5, 0.1241], ["N", 0.5, 0.8333, 0.1241], ["N", 0.5, 0.3333, 0.1241], ["N", 0.6667, 0.6667, 0.1241], ["N", 0.8333, 1.0, 0.1241], ["N", 0.6667, 0.1667, 0.1241], ["N", 0.8333, 0.5, 0.1241], ["N", 0.0, 0.8333, 0.1241], ["N", 1.0, 0.3333, 0.1241], ["Ga", 0.1667, 0.6667, 0.1657], ["Ga", 0.3333, 1.0, 0.1657], ["Ga", 0.1667, 0.1667, 0.1657], ["Ga", 0.3333, 0.5, 0.1657], ["Ga", 0.5, 0.8333, 0.1657], ["Ga", 0.5, 0.3333, 0.1657], ["Ga", 0.6667, 0.6667, 0.1657], ["Ga", 0.8333, 1.0, 0.1657], ["Ga", 0.6667, 0.1667, 0.1657], ["Ga", 0.8333, 0.5, 0.1657], ["Ga", 0.0, 0.8333, 0.1657], ["Ga", 1.0, 0.3333, 0.1657], ["N", 0.0, 0.5, 0.1794], ["N", 0.1667, 0.8333, 0.1794], ["N", 0.0, 0.0, 0.1794], ["N", 0.1667, 0.3333, 0.1794], ["N", 0.3333, 0.6667, 0.1794], ["N", 0.3333, 0.1667, 0.1794], ["N", 0.5, 0.5, 0.1794], ["N", 0.6667, 0.8333, 0.1794], ["N", 0.5, 0.0, 0.1794], ["N", 0.6667, 0.3333, 0.1794], ["N", 0.8333, 0.6667, 0.1794], ["N", 0.8333, 0.1667, 0.1794], ["Ga", 0.0, 0.5, 0.221], ["Ga", 0.1667, 0.8333, 0.221], ["Ga", 0.0, 0.0, 0.221], ["Ga", 0.1667, 0.3333, 0.221], ["Ga", 0.3333, 0.6667, 0.221], ["Ga", 0.3333, 0.1667, 0.221], ["Ga", 0.5, 0.5, 0.221], ["Ga", 0.6667, 0.8333, 0.221], ["Ga", 0.5, 0.0, 0.221], ["Ga", 0.6667, 0.3333, 0.221], ["Ga", 0.8333, 0.6667, 0.221], ["Ga", 0.8333, 0.1667, 0.221], ["N", 0.1667, 0.6667, 0.2346], ["N", 0.3333, 1.0, 0.2346], ["N", 0.1667, 0.1667, 0.2346], ["N", 0.3333, 0.5, 0.2346], ["N", 0.5, 0.8333, 0.2346], ["N", 0.5, 0.3333, 0.2346], ["N", 0.6667, 0.6667, 0.2346], ["N", 0.8333, 1.0, 0.2346], ["N", 0.6667, 0.1667, 0.2346], ["N", 0.8333, 0.5, 0.2346], ["N", 0.0, 0.8333, 0.2346], ["N", 1.0, 0.3333, 0.2346], ["H", 0.3333, 1.0, 0.2563], ["H", 0.1667, 0.1667, 0.2563], ["H", 0.3333, 0.5, 0.2563], ["H", 0.5, 0.8333, 0.2563], ["H", 0.6667, 0.6667, 0.2563], ["H", 0.6667, 0.1667, 0.2563], ["H", 0.8333, 0.5, 0.2563], ["H", 0.0, 0.8333, 0.2563], ["H", 1.0, 0.3333, 0.2563], ["Si", 0.5035, 0.357, 0.649], ["O", 0.6793, 0.7143, 0.9095], ["Si", 0.6043, 0.2003, 0.8959], ["O", 0.1208, 0.4411, 0.834], ["Si", 0.6508, 0.7469, 0.7274], ["N", 0.2204, 0.284, 0.8045], ["O", 0.2772, 0.5482, 0.6938], ["Si", 0.7966, 0.1692, 0.7011], ["O", 0.178, 0.3665, 0.9603], ["O", 0.8753, 0.8963, 0.809], ["O", 0.6589, 0.8598, 0.75], ["O", 0.2292, 0.5292, 0.7854], ["Y", 0.986, 0.1125, 0.787], ["Si", 0.1152, 0.3956, 0.932], ["Y", 0.4355, 0.3149, 0.727], ["Y", 0.1811, 0.5029, 0.7386], ["Si", 0.517, 0.5479, 0.8343], ["O", 0.1082, 0.8069, 0.8517], ["Si", 0.3168, 0.4351, 0.7841], ["O", 0.5225, 0.8244, 0.9212], ["O", 0.3463, 0.6911, 0.6344], ["O", 0.1217, 0.6743, 0.8103], ["Y", 0.902, 0.6955, 0.8164], ["O", 0.2458, 0.8698, 0.6372], ["O", 0.6648, 0.2972, 0.9621], ["O", 0.9532, 0.8673, 0.88], ["O", 0.6977, 0.8797, 0.6386], ["Y", 0.7965, 0.6248, 0.892], ["O", 0.9809, 0.0501, 0.9626], ["N", 0.3537, 0.2073, 0.6394], ["O", 0.834, 0.1889, 0.9603], ["O", 0.4963, 0.0329, 0.8881], ["Si", 0.8919, 0.4847, 0.7031], ["O", 0.4541, 0.5375, 0.8031], ["Si", 0.1426, 0.3028, 0.8342], ["O", 0.4756, 0.4848, 0.6352], ["N", 0.9924, 0.4488, 0.9421], ["O", 0.6096, 0.8475, 0.8038], ["Si", 0.7854, 0.5872, 0.7497], ["O", 0.54, 0.7149, 0.7024], ["Si", 0.3653, 0.8323, 0.6488], ["N", 0.9999, 0.6707, 0.9711], ["O", 0.785, 0.0943, 0.7817], ["Si", 0.908, 0.1115, 0.9428], ["O", 0.9282, 0.7428, 0.7451], ["O", 0.3275, 0.896, 0.9294], ["N", 0.8823, 0.3309, 0.6852], ["O", 0.6726, 0.8024, 0.9629], ["O", 0.7454, 0.2342, 0.9126], ["O", 0.0953, 0.3414, 0.6398], ["Y", 0.4678, 0.992, 0.7248], ["Si", 0.9577, 0.8681, 0.7235], ["O", 0.5215, 0.9746, 0.6349], ["Si", 0.8088, 0.3376, 0.9402], ["O", 0.797, 0.9854, 0.9214], ["O", 0.9077, 0.1112, 0.7026], ["N", 0.8097, 0.5417, 0.8485], ["Si", 0.6377, 0.9476, 0.7765], ["Si", 0.3689, 0.0293, 0.9094], ["N", 0.7183, 0.922, 0.8564], ["O", 0.8024, 0.8269, 0.7103], ["N", 0.438, 0.5793, 0.8621], ["O", 0.672, 0.0406, 0.6819], ["Si", 0.0498, 0.1644, 0.7211], ["Si", 0.5036, 0.282, 0.9505], ["Y", 0.9158, 0.0442, 0.8763], ["O", 0.2272, 0.9927, 0.8928], ["O", 0.3639, 0.0954, 0.7082], ["Si", 0.0992, 0.5143, 0.8053], ["O", 0.3687, 0.1564, 0.9653], ["Si", 0.3863, 0.7116, 0.7019], ["N", 0.8172, 0.1672, 0.6356], ["Si", 0.2968, 0.4682, 0.88], ["Si", 0.6833, 0.0169, 0.6482], ["O", 0.1822, 0.2205, 0.6997], ["Si", 0.0862, 0.8426, 0.8849], ["Y", 0.858, 0.8046, 0.663], ["O", 0.6406, 0.2793, 0.8146], ["O", 0.8082, 0.4909, 0.929], ["Y", 0.7365, 0.2808, 0.7719], ["N", 0.9428, 0.471, 0.6347], ["N", 0.6583, 0.3776, 0.6373], ["O", 0.04, 0.8877, 0.6946], ["O", 0.3301, 0.708, 0.963], ["N", 0.848, 0.575, 0.6808], ["O", 0.009, 0.2268, 0.9189], ["N", 0.4816, 0.206, 0.9174], ["Si", 0.6694, 0.8222, 0.9298], ["O", 0.5253, 0.4023, 0.8373], ["O", 0.5067, 0.2395, 0.763], ["Y", 0.412, 0.191, 0.803], ["O", 0.8401, 0.656, 0.6309], ["O", 0.2727, 0.9661, 0.811], ["O", 0.7753, 0.453, 0.7318], ["O", 0.5253, 0.9935, 0.7698], ["O", 0.479, 0.385, 0.6821], ["O", 0.9926, 0.1609, 0.8354], ["Y", 0.233, 0.0312, 0.6703], ["Si", 0.821, 0.5125, 0.6477], ["N", 0.3369, 0.4136, 0.7502], ["O", 0.2158, 0.3126, 0.8653], ["O", 0.6779, 0.6818, 0.8315], ["O", 0.023, 0.9693, 0.6386], ["O", 0.7084, 0.1676, 0.7283], ["N", 0.3858, 0.8412, 0.6834], ["O", 0.0433, 0.2585, 0.7464], ["O", 0.5245, 0.4328, 0.9594], ["O", 0.0236, 0.0199, 0.7401], ["O", 0.9572, 0.4168, 0.7887], ["Si", 0.4275, 0.8486, 0.9459], ["O", 0.5347, 0.9816, 0.9642], ["Si", 0.9373, 0.3288, 0.6497], ["Si", 0.6723, 0.3896, 0.8406], ["Si", 0.7257, 0.85, 0.8257], ["O", 0.6393, 0.293, 0.8688], ["O", 0.7821, 0.5495, 0.7824], ["Y", 0.2844, 0.3997, 0.6666], ["Y", 0.501, 0.817, 0.8716], ["Si", 0.983, 0.6058, 0.9365], ["O", 0.033, 0.5505, 0.7208], ["Si", 0.2306, 0.8248, 0.8286], ["N", 0.2307, 0.4977, 0.9076], ["N", 0.0264, 0.7094, 0.9079], ["O", 0.3544, 0.7379, 0.7341], ["O", 0.3505, 0.812, 0.8439], ["O", 0.6534, 0.6087, 0.7398]]}, "definitions": "The barrier for holes is the channel's valence edge less the insulator's, and that for electrons is the insulator's conduction edge less the channel's. By our own rule, the glass's valence edge passes over one filled level for every 20 anions, which in oxides usually puts it 0.2 to 0.7 eV under the highest, and with nitrogen can put it further. Its conduction edge passes over up to as many empty levels that are spread over fewer than ten atoms.", "run_times": ["r²SCAN and HSE06 on the channel's crystal (4 atoms): 11 s on 16 vCPUs (Intel Xeon).", "melt, quench and vibrations of the glass with PET-MAD, 6 runs (115 atoms): 2,150 to 2,981 s each on 4 vCPUs (AMD EPYC).", "r²SCAN relaxation of the glass in the DFT code, 6 runs (115 atoms): 141 to 360 s each on 16 vCPUs (AMD EPYC, Intel Xeon).", "levels of the glass in the DFT code, once with HSE06 and twice with dielectric-dependent PBE0, 6 runs (115 atoms): 164 to 288 s each on 16 vCPUs (AMD EPYC, Intel Xeon).", "melt and quench of the insulator on the channel with PET-MAD, 10 runs (294 atoms): 1,174 to 3,947 s each on 16 vCPUs (AMD EPYC, Intel Xeon).", "r²SCAN relaxation of the stack in the DFT code, 10 runs (384 atoms): 326 to 745 s each on 16 vCPUs (AMD EPYC, Intel Xeon)."]}